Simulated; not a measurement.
{"formula": "Ca2Pt4CuGe3", "space_group": "P-4m2", "property": "orbital make-up of the electronic states", "method": {"name": "r²SCAN, with Löwdin's projections of the states", "program": "our DFT code", "known_error": "In our tests on 61 crystals, our DFT code and VASP agreed within 0.05 eV on a centre and 1 point on a share nine times in ten, but another choice of orbitals often changes a share by 10 to 60% of itself, and typically moves a centre by 0.1 eV, or by 0.3 for an early metal's d and 0.7 for a metal's p."}, "notes": ["Our DFT code projects the states on free atoms' orbitals, made orthogonal by Löwdin's method, and our own script averages over energy, so counts and shares are approximate.", "A shell's centre is the mean energy of the middle 80% of its filled states, over all its element's atoms, and its marks are the means around their 10% and 90% points. Its count includes its share of the bonds, so a formally empty shell has one too.", "Energies are from the Fermi level, and states are counted down to −12 eV, or −17 for Ge 4s and Ge 4p. A shell may have gaps between its marks, so its centre is a mean and needn't be a level. Weight in a distant band can pull a mark far out, and the centre too.", "Densities of states are of both spins, and are converged to about 5%, except beside narrow peaks and in dips. Those at the Fermi level are averaged over about 0.1 eV, so beside a steep edge they take in its tail.", "The rest of the states lies in shells that aren't named, such as most elements' outer s, or in no orbital, as between the atoms. Most metals' empty p shells aren't projected on, so their neighbours' counts and shares take in part of that weight.", "The empty d shell of Ca is projected on for the shares, and not for the counts.", "The d shell of Ca is wide enough to take in part of the neighbours' states, so its weight at the Fermi level can be too high.", "These states are calculated without spin–orbit coupling, which would split Pt 5d."], "values": {"filled_shells": {"Pt 5d": {"electrons_per_atom": 9.1, "centre_eV": -3.9, "lower_mark_eV": -5.8, "upper_mark_eV": -1.9}, "Cu 3d": {"electrons_per_atom": 9.8, "centre_eV": -2.69, "lower_mark_eV": -4.3, "upper_mark_eV": -1.6}, "Ge 4s": {"electrons_per_atom": 1.5, "centre_eV": -9.35, "lower_mark_eV": -10.9, "upper_mark_eV": -2.5}, "Ge 4p": {"electrons_per_atom": 3.1, "centre_eV": -4.01, "lower_mark_eV": -6.4, "upper_mark_eV": -0.6}}, "states_at_the_fermi_level_per_eV_per_atom": 0.53, "mean_states_per_eV_per_atom_in_ranges_from_the_fermi_level": {"−1.5 to 0 eV": 0.41, "−0.3 to 0 eV": 0.47, "0 to 0.3 eV": 0.5, "0 to 1.5 eV": 0.42}, "shares_at_the_fermi_level_percent": {"Pt 5d": 38, "Ge 4p": 32, "Ca 3d": 12, "Cu 3d": 3, "Ge 4s": 2, "the rest": 13}, "states_at_the_fermi_level_per_eV_per_atom_of_its_element": {"Ca 3d": 0.32, "Pt 5d": 0.51, "Cu 3d": 0.14, "Ge 4s": 0.041, "Ge 4p": 0.57}}, "structure": {"cell": {"a": 4.163, "c": 10.534}, "sites": [["Ca", "2g", 0, 0.5, 0.257], ["Pt", "1a", 0, 0, 0], ["Pt", "1b", 0.5, 0.5, 0], ["Pt", "2g", 0, 0.5, 0.6348], ["Cu", "1c", 0.5, 0.5, 0.5], ["Ge", "1d", 0, 0, 0.5], ["Ge", "2g", 0, 0.5, 0.8643]], "relaxed_in": "r²SCAN", "starting_structure": "a calculated one from the Alexandria database"}, "ground_state": {"method": "r²SCAN", "program": "our DFT code", "energy_above_hull_meV_per_atom": 4, "magnetic_order": "none"}, "notes_on_the_results": {"notes": ["Within 1.5 eV of the Fermi level the density of states, per eV and atom and averaged over about 0.1 eV, is highest (0.57) at the lower end of that range. Within 1.5 eV of the Fermi level it is lowest (0.32) at the upper end of that range."]}, "run_times": {"this_property": ["Our DFT code, r²SCAN single point with density of states, 2 runs (10 atoms, 324 k-points, 1,792-point k-mesh for the density of states): 36 to 39 s each on 16 vCPUs (AMD EPYC).", "Of these, the runs added for the analysis of the shells (methods run: r²SCAN) used 9.6 vCPU-minutes.", "Of these, the runs added for the analysis of the Fermi level (methods run: r²SCAN) used 10 vCPU-minutes.", "A calculation may also rest on runs that weren't added for it."]}}